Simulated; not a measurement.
{"material": "amorphous Si₄₇Te₅₃", "family": "selector and phase-change alloys", "design": {"base": "Te", "second": "Si", "second_percent": 47, "third": null, "third_percent": 0, "fourth": null, "fourth_percent": 0}, "nominal_atomic_percent": {"Si": 47.0, "Te": 53.0}, "method": "One cell of this glass, which learned potentials quenched from the melt and DFT then relaxed. One cell's values scatter about the glass's. The melts were cooled under a load, which was chosen to bring six trial glasses near their measured densities. So fast a quench leaves more disorder than a real glass has, and the composition may really crystallise or unmix. VASP then calculated the cells in r²SCAN+rVV10 at one k-point, without spin. A cell counts as relaxed if no force is over 0.15 eV/Å. A learned potential proposes how the ions follow a strain or a field, and directions in which it slides are pinned. That can leave one cell's modulus a fifth too high. The moduli are Voigt's averages, an upper bound. Neighbours are counted within 0.4 Å of the sum of their covalent radii but not across four-membered rings, and their means are over the atoms. The mean bond length averages each kind of bond's median. The formation energy is from the elements' crystals and molecules, whose runs had their own cutoff and k-meshes, with no correction. The electrons' responses are plain r²SCAN's. The spectrum is of independent electrons on a finer mesh, with the empty bands raised by HSE06's shift. Tauc's line is fitted where α is 100,000 to 400,000 per cm. The index is at 1550 nm, from that spectrum alone. The index leaves out the defects' absorption, below the Tauc gap or under 0.25 eV in r²SCAN. A nearly gapless cell's index can be a fifth from the others'.", "check_against_measurements": {"summary": "Against measurements on chalcogenide films and glasses, this method's mean error, and its root-mean-square error in a change, were: density 3% low and 4% (32 cases, and 1 with no value); Young's modulus 14% low and 20% (32 cases); index 7% high and 11% (18 cases); dielectric constant κ 4% high and 24% (8 cases, and 2 with no value); Tauc gap 22% low and 29% (27 cases). Over amorphous materials of all sorts, they were 1% high and 2% for 50 bond lengths, and 1% high and 13% for 53 coordination numbers. Between like materials the Tauc gap did no better than predicting no change. There were too few cases to judge dielectric constant κ. No formation energy or thermal conductivity was compared.", "properties": {"density": {"bar": "met", "least_change_taken_as_resolved": "10%"}, "Young's modulus": {"bar": "missed, with an error in a change of 20%, against a bar of 13% and 44% for predicting no change", "least_change_taken_as_resolved": "22%"}, "refractive index": {"bar": "missed, with an error in a change of 11%, against a bar of 3.5% and 22% for predicting no change", "least_change_taken_as_resolved": "13%"}, "mean bond length": {"bar": "missed, with an error in a change of 2.7% among films, against a bar of 2% and 22% for predicting no change", "least_change_taken_as_resolved": "4%"}, "mean coordination number": {"bar": "missed, with an error in a change of 13% (15% among films), against a bar of 10% and 69% for predicting no change", "least_change_taken_as_resolved": "17%"}}, "failed": {"Tauc gap, between like materials": "an error in a change of 29%, against a bar of 9% and 24% for predicting no change"}}, "atoms_in_the_cell": {"Si": 47, "Te": 53}, "density_g_per_cm3": 4.248, "youngs_modulus_gpa": 30.457, "mean_coordination": 2.94, "mean_bond_length_angstrom": 2.494, "formation_energy_ev_per_atom": 0.044, "bulk_modulus_gpa": 22.718, "shear_modulus_gpa": 11.929, "failures": [], "structure_from_the_learned_potential": {"cubic_cell_side_angstrom": 14.706, "positions_angstrom": {"Si": [[11.759, 9.093, 7.963], [11.968, 0.914, 12.119], [12.218, 2.754, 10.619], [7.801, 13.767, 1.246], [2.653, 9.704, 11.272], [13.673, 3.67, 14.003], [3.889, 9.216, 4.199], [10.682, 5.094, 7.74], [13.878, 11.184, 1.81], [5.908, 1.296, 5.471], [6.189, 8.106, 0.835], [10.128, 5.026, 12.865], [7.319, 8.783, 5.192], [6.292, 11.623, 12.891], [4.441, 1.549, 3.614], [3.324, 2.393, 11.365], [3.165, 0.397, 7.865], [7.928, 11.713, 14.664], [0.77, 10.012, 6.715], [10.649, 13.662, 7.652], [10.082, 3.788, 10.888], [9.689, 0.359, 12.533], [1.931, 4.118, 10.645], [13.639, 4.649, 2.911], [11.19, 12.726, 9.821], [8.204, 0.811, 5.205], [5.506, 7.984, 13.323], [9.311, 0.905, 7.465], [0.621, 8.064, 3.248], [4.132, 8.738, 1.908], [9.676, 9.648, 6.996], [11.87, 5.105, 14.352], [2.91, 6.155, 11.44], [7.875, 5.421, 13.323], [10.886, 2.728, 7.314], [4.463, 10.053, 12.918], [3.158, 2.568, 6.961], [8.548, 2.084, 11.477], [1.623, 9.832, 4.503], [6.845, 3.282, 12.78], [5.506, 2.29, 14.645], [1.846, 11.621, 8.081], [9.471, 12.93, 11.473], [3.235, 8.865, 9.174], [11.009, 3.238, 5.043], [12.166, 13.066, 14.444], [5.749, 0.004, 0.563]], "Te": [[1.197, 13.784, 6.978], [13.181, 13.699, 11.056], [7.583, 8.406, 7.696], [10.447, 5.713, 5.323], [8.256, 13.334, 3.776], [8.725, 5.295, 9.303], [7.585, 0.93, 9.39], [1.538, 4.136, 8.123], [9.019, 2.597, 3.657], [9.682, 9.301, 4.494], [14.304, 11.629, 14.09], [14.123, 4.417, 11.517], [1.26, 7.882, 7.915], [14.684, 6.084, 4.697], [4.26, 10.795, 7.963], [12.111, 14.117, 5.759], [6.484, 6.573, 4.335], [11.579, 7.124, 12.877], [4.052, 7.077, 5.555], [5.502, 3.459, 6.753], [0.646, 4.175, 1.081], [13.27, 1.198, 14.257], [5.853, 10.741, 4.564], [1.005, 11.989, 3.386], [12.506, 6.703, 8.633], [2.216, 7.197, 1.453], [13.161, 8.812, 2.221], [13.035, 10.375, 6.197], [8.75, 11.989, 7.36], [7.525, 5.93, 1.079], [11.71, 10.224, 10.201], [5.245, 14.028, 6.91], [10.217, 11.421, 13.431], [3.706, 10.861, 0.518], [8.185, 9.59, 1.276], [5.323, 3.477, 2.193], [7.458, 11.616, 10.656], [5.166, 13.881, 12.974], [1.15, 11.575, 10.536], [9.591, 0.629, 0.361], [2.772, 0.184, 10.352], [2.212, 2.242, 4.633], [3.053, 2.191, 13.839], [4.201, 5.811, 13.602], [13.214, 2.476, 4.104], [4.576, 6.822, 9.616], [5.428, 3.542, 10.668], [12.909, 1.726, 8.408], [3.965, 14.183, 2.275], [11.881, 12.623, 2.252], [11.395, 5.5, 2.052], [1.141, 7.855, 12.082], [7.576, 7.552, 11.984]]}}, "structure_relaxed_by_dft": {"cubic_cell_side_angstrom": 14.674, "positions_angstrom": {"Si": [[11.724, 9.063, 7.946], [11.962, 0.958, 12.054], [12.175, 2.789, 10.529], [7.831, 13.796, 1.244], [2.728, 9.71, 11.276], [13.689, 3.647, 13.974], [3.881, 9.221, 4.198], [10.626, 5.086, 7.73], [13.815, 11.1, 1.762], [5.914, 1.28, 5.468], [6.163, 8.098, 0.883], [10.119, 5.029, 12.808], [7.286, 8.809, 5.165], [6.326, 11.597, 12.876], [4.459, 1.55, 3.618], [3.28, 2.377, 11.306], [3.151, 0.388, 7.891], [7.923, 11.701, 14.67], [0.771, 9.991, 6.679], [10.633, 13.665, 7.659], [10.014, 3.774, 10.845], [9.692, 0.368, 12.507], [1.841, 4.085, 10.616], [13.604, 4.639, 2.915], [11.209, 12.719, 9.796], [8.195, 0.794, 5.21], [5.489, 7.947, 13.346], [9.28, 0.909, 7.481], [0.635, 8.024, 3.265], [4.103, 8.752, 1.913], [9.638, 9.628, 6.987], [11.859, 5.056, 14.295], [2.886, 6.117, 11.405], [7.869, 5.376, 13.353], [10.829, 2.733, 7.265], [4.501, 10.036, 12.927], [3.153, 2.557, 7.003], [8.505, 2.052, 11.449], [1.622, 9.81, 4.493], [6.834, 3.257, 12.756], [5.494, 2.287, 14.608], [1.838, 11.591, 8.041], [9.473, 12.915, 11.435], [3.231, 8.847, 9.179], [10.954, 3.284, 5.005], [12.168, 13.042, 14.377], [5.773, 0.031, 0.589]], "Te": [[1.182, 13.76, 6.952], [13.208, 13.717, 10.993], [7.508, 8.467, 7.688], [10.474, 5.782, 5.325], [8.294, 13.299, 3.734], [8.634, 5.228, 9.252], [7.542, 0.863, 9.388], [1.438, 4.085, 8.093], [8.907, 2.66, 3.671], [9.663, 9.311, 4.481], [14.248, 11.5, 13.999], [14.06, 4.51, 11.473], [1.226, 7.884, 7.938], [14.655, 6.048, 4.722], [4.249, 10.772, 7.937], [12.043, 14.234, 5.726], [6.52, 6.544, 4.378], [11.571, 7.116, 12.865], [4.06, 7.086, 5.566], [5.514, 3.423, 6.778], [0.662, 4.117, 1.129], [13.289, 1.171, 14.184], [5.838, 10.779, 4.484], [0.971, 11.931, 3.328], [12.436, 6.686, 8.7], [2.239, 7.15, 1.479], [13.143, 8.72, 2.191], [13.001, 10.269, 6.121], [8.755, 11.991, 7.304], [7.516, 5.938, 1.136], [11.758, 10.218, 10.176], [5.201, 13.974, 6.882], [10.185, 11.386, 13.389], [3.631, 10.86, 0.513], [8.21, 9.53, 1.244], [5.232, 3.504, 2.166], [7.444, 11.61, 10.623], [5.318, 13.9, 12.926], [1.128, 11.496, 10.488], [9.624, 0.714, 0.363], [2.796, 0.113, 10.372], [2.222, 2.171, 4.671], [3.041, 2.168, 13.785], [4.184, 5.772, 13.581], [13.163, 2.463, 4.105], [4.538, 6.754, 9.565], [5.393, 3.56, 10.668], [12.844, 1.683, 8.337], [3.953, 14.159, 2.273], [11.85, 12.575, 2.227], [11.348, 5.41, 2.016], [1.173, 7.88, 12.075], [7.537, 7.49, 11.982]]}}, "run_times": ["melt and quench on a learned NEP in LAMMPS, and an anneal on PET-MAD-S 1.6, 6 runs (100 atoms): 819 to 846 s each on 4 vCPUs (AMD EPYC).", "r²SCAN+rVV10 relaxation in VASP, 6 runs (100 atoms): 345 to 950 s each on 16 vCPUs (AMD EPYC, Intel Xeon).", "r²SCAN response to a field in VASP, 4 runs (100 atoms): 1,319 to 2,575 s each on 16 vCPUs (AMD EPYC).", "r²SCAN+rVV10 force constants in VASP, 4 runs (100 atoms): 460 to 742 s each on 16 vCPUs (AMD EPYC).", "r²SCAN+rVV10 elastic constants in VASP, 6 runs (100 atoms): 591 to 1,138 s each on 16 vCPUs (AMD EPYC).", "HSE06 levels in VASP, 4 runs (100 atoms): 125 to 269 s each on 16 vCPUs (AMD EPYC, Intel Xeon).", "r²SCAN optical spectrum in VASP, 4 runs (100 atoms): 526 to 951 s each on 16 vCPUs (AMD EPYC, Intel Xeon)."]}